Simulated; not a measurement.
{"material": "A free film of monoclinic (P2₁/c) ZrO2 with (-111) faces, 6 layers of cations thick, at its crystal's own lattice, with 2 × (H2O taken up) on each face of the cell, doped with 1 × (1 Ge for Zr) in the cell", "series": ["A free film of monoclinic (P2₁/c) ZrO2 with (-111) faces, 6 layers of cations thick, at its crystal's own lattice, with both faces ended alike, doped with 1 × (1 Ge for Zr) in the cell. What changes is the ending.", "A free film of a compound in the phase monoclinic (P2₁/c) with (-111) faces, 6 layers of cations thick, at its crystal's own lattice, with 2 × (H2O taken up) on each face of the cell, doped with 1 × (1 Ge for the host's cation) in the cell. What changes is the compound.", "A free film of monoclinic (P2₁/c) ZrO2 with (-111) faces, 6 layers of cations thick, at its crystal's own lattice, with 2 × (H2O taken up) on each face of the cell, doped with 1 × (a dopant's neutral group) in the cell. What changes is the dopant.", "A free film of ZrO2, 6 layers of cations thick, with 4 in each, at its crystal's own lattice, with 2 × (H2O taken up) on each face of the cell, doped with 1 × (1 Ge for Zr) in the cell. What changes is the phase and its face."], "method": "Plane-wave PAW DFT in VASP 6.6.1, with static nuclei and a 600 eV cutoff, on a neutral periodic film of Zr23GeO52H8 with 14 Å of vacuum and a dipole correction. It was cut from the crystal's r²SCAN+rVV10 structure (indexed on a cell of 5.130, 5.234 and 5.291 Å at 90.0°, 99.1° and 90.0°), with a face of 6.760 × 7.328 Å at 63.6°. Energies are on a 1×2 k-mesh that is shifted off Γ. Levels are on a 2×2 one with Γ, which can miss a band's edge, and so are HSE06's energies, as differences from r²SCAN+rVV10's. One-shot HSE06 is HSE06's energy and levels on r²SCAN+rVV10's orbitals, without self-consistency. There is no vibrational energy, substrate or electrode. The cell has 24 cation sites, 4 in each layer, so the dopants aren't dilute. At each depth the learned potential PET-MAD, with an electrostatic term of ours, searched their sites and surroundings, from the undoped film's r²SCAN+rVV10 structure. The dopants stay in the named layers of cations, or for an anion beside them, and anything that only balances their charge may lie about a layer further. The middle is only 2 layers under a face's, so it isn't the bulk. It is both central layers, which dopants may share, so the sign of the vacuum's step there can depend on which the search took. The faces' water and hydroxyls start as in the undoped film. Their protons may move, and their O may be replaced or taken, but they weren't otherwise searched again. A vacancy is the undoped film's site that ends empty, so one at an adsorbed water's or hydroxyl's place means that this has filled the vacancy in the lattice. r²SCAN+rVV10 relaxed the lowest few, with every atom free and steps from PET-MAD, and the other functionals' values are single points on the lowest that keeps the phase, or failing that the lowest. For the solution energy the undoped film takes up 1 cation of rutile GeO2 and gives off 1 cation of monoclinic ZrO2. By our own mark, a doped film keeps its phase if the bonds of the half of its cations that lie furthest from the dopants are, as vectors, within 0.16 Å of the undoped film's on average.", "known_errors": ["r²SCAN+rVV10's segregation energies, against 4 estimated from annealed surfaces (Y in ZrO2 and Al2O3, Ca in MgO and Mg in Al2O3): 143% off on average (our mark is 50%), and 3 are too large in size; 4 of 4 have the right sign. This missed our marks. Their trends across dopants, and the solution energies, are unchecked.", "The crystals' ionisation energies in HSE06, one-shot or self-consistent, against 9 from photoemission on oxides and GaN: 7% off on average (our mark is 10%), and 3 are too large in size; the changes between them are 71% off (mark 50%), and 24 of 27 go the right way. This missed our marks.", "A search with twice the effort, from another seed, found a lower form, by over 0.05 eV a cell, in 3 of 35 of the dopants' depths that keep their phase. The largest gain was 1.05 eV a cell, or 70% of their mean solution energy.", "With hydrogen on the faces, the levels depend on which of several nearly tied arrangements is lowest. In 33 of our first 94 watered films with several forms, those within 0.1 eV of each other differed by over 0.5 eV in the vacuum's step, and by up to 1.9 eV, or 30% of an ionisation energy.", "In PBEsol, Quantum ESPRESSO's energies for each area differ from VASP's by 1.1% on average, in 82 of our bare films.", "On average over the 319 of our bare ZrO2 films that had both, one-shot HSE06 differs from self-consistent HSE06 by 0.2% in the energy for each area, +0.05 eV (+0.6%) in the ionisation energy and +0.12 eV (+2.4%) in the gap.", "A dopant's own empty level may be further off. One-shot gaps are wider than self-consistent ones by 10% in TiO2, 32% in CeO2, and within 5% of them in our other compounds that had both.", "A doped film often has several nearly tied forms, and which is lowest can change the vacuum's step by 1 eV, or as much as its whole size."], "thickness_at_the_crystal's_density_nm": 1.9, "segregation_energy_eV_per_Ge": {"about": "The film's energy with the dopants there, over that with them in its middle.", "in the top layer": {"r²SCAN+rVV10": -0.653, "r²SCAN": -0.651, "PBEsol": -0.55, "LDA": -0.642, "one-shot HSE06": -0.676, "methods_agree_on_the_sign": "yes"}, "in the second layer": {"r²SCAN+rVV10": -0.116, "r²SCAN": -0.124, "PBEsol": -0.111, "LDA": -0.11, "one-shot HSE06": -0.109, "methods_agree_on_the_sign": "yes"}}, "about_the_edges": "Against the vacuum beside each face. The film's own edges are its last filled and first empty levels, wherever in the film they lie.", "the_undoped_film's_own_edges_eV": {"r²SCAN+rVV10": {"top": {"ionisation_energy": 6.61, "electron_affinity": 2.41}, "bottom": {"ionisation_energy": 6.61, "electron_affinity": 2.41}, "gap": 4.2}, "one-shot HSE06": {"top": {"ionisation_energy": 7.34, "electron_affinity": 1.97}, "bottom": {"ionisation_energy": 7.34, "electron_affinity": 1.97}, "gap": 5.37}}, "about_the_sites": "Coordinations are Hoppe's effective ones, with their weighted bond lengths, and charges are Bader's.", "with_the_dopants": {"in the top layer": {"search": "PET-MAD relaxed 381 starts, of which 0 left the phase, and r²SCAN+rVV10 relaxed 5. Of PET-MAD's starts, 5 came from the forms that like dopants or hosts take. The others ended +0.01, +0.21, +0.30 and +0.31 eV from this one.", "r²SCAN+rVV10_change_in_the_bonds_far_from_them_A": 0.02, "that_change_in_each_layer_from_the_top_A": [0.44, 0.12, 0.06, 0.03, 0.02, 0.02], "solution_energy_eV_per_Ge": {"r²SCAN+rVV10": 0.479, "r²SCAN": 0.451, "PBEsol": 0.443, "LDA": 0.42, "one-shot HSE06": 0.444, "methods_agree_on_the_sign": "yes"}, "change_from_the_undoped_film_in_the_top's_vacuum_over_the_bottom's_eV": {"r²SCAN+rVV10": -0.42, "r²SCAN": -0.42, "PBEsol": -0.44, "LDA": -0.47}, "the_film's_own_edges_eV": {"r²SCAN+rVV10": {"top": {"ionisation_energy": 6.19, "electron_affinity": 1.94}, "bottom": {"ionisation_energy": 6.62, "electron_affinity": 2.36}, "gap": 4.26}, "one-shot HSE06": {"top": {"ionisation_energy": 6.92, "electron_affinity": 1.49}, "bottom": {"ionisation_energy": 7.35, "electron_affinity": 1.92}, "gap": 5.43}}, "r²SCAN+rVV10_sites": [{"what": "Ge", "depth_under_the_top_layer_A": 0.11, "coordination": 4.9, "bond_A": 1.843, "bader_charge_e": 2.5}]}, "in the second layer": {"search": "PET-MAD relaxed 350 starts, of which 0 left the phase, and r²SCAN+rVV10 relaxed 3. Of PET-MAD's starts, 2 came from the forms that like dopants or hosts take. The others ended +0.07 and +0.29 eV from this one.", "r²SCAN+rVV10_change_in_the_bonds_far_from_them_A": 0.02, "that_change_in_each_layer_from_the_top_A": [0.13, 0.24, 0.1, 0.03, 0.02, 0.01], "solution_energy_eV_per_Ge": {"r²SCAN+rVV10": 1.016, "r²SCAN": 0.977, "PBEsol": 0.882, "LDA": 0.951, "one-shot HSE06": 1.011, "methods_agree_on_the_sign": "yes"}, "change_from_the_undoped_film_in_the_top's_vacuum_over_the_bottom's_eV": {"r²SCAN+rVV10": 0.01, "r²SCAN": 0.01, "PBEsol": 0.0, "LDA": 0.0}, "the_film's_own_edges_eV": {"r²SCAN+rVV10": {"top": {"ionisation_energy": 6.53, "electron_affinity": 2.55}, "bottom": {"ionisation_energy": 6.52, "electron_affinity": 2.54}, "gap": 3.98}, "one-shot HSE06": {"top": {"ionisation_energy": 7.29, "electron_affinity": 2.12}, "bottom": {"ionisation_energy": 7.28, "electron_affinity": 2.12}, "gap": 5.17}}, "r²SCAN+rVV10_sites": [{"what": "Ge", "depth_under_the_top_layer_A": 3.28, "coordination": 5.7, "bond_A": 1.923, "bader_charge_e": 2.51}]}, "in the middle": {"search": "PET-MAD relaxed 179 starts, of which 0 left the phase, and r²SCAN+rVV10 relaxed 3. Of PET-MAD's starts, 5 came from the forms that like dopants or hosts take. The others ended +0.05 and +0.15 eV from this one.", "r²SCAN+rVV10_change_in_the_bonds_far_from_them_A": 0.05, "that_change_in_each_layer_from_the_top_A": [0.04, 0.06, 0.12, 0.24, 0.1, 0.04], "solution_energy_eV_per_Ge": {"r²SCAN+rVV10": 1.132, "r²SCAN": 1.101, "PBEsol": 0.993, "LDA": 1.061, "one-shot HSE06": 1.119, "methods_agree_on_the_sign": "yes"}, "change_from_the_undoped_film_in_the_top's_vacuum_over_the_bottom's_eV": {"r²SCAN+rVV10": 0.0, "r²SCAN": 0.0, "PBEsol": 0.0, "LDA": 0.0}, "the_film's_own_edges_eV": {"r²SCAN+rVV10": {"top": {"ionisation_energy": 6.54, "electron_affinity": 2.5}, "bottom": {"ionisation_energy": 6.54, "electron_affinity": 2.51}, "gap": 4.04}, "one-shot HSE06": {"top": {"ionisation_energy": 7.29, "electron_affinity": 2.09}, "bottom": {"ionisation_energy": 7.29, "electron_affinity": 2.09}, "gap": 5.2}}, "r²SCAN+rVV10_sites": [{"what": "Ge", "depth_under_the_top_layer_A": 9.6, "coordination": 5.6, "bond_A": 1.924, "bader_charge_e": 2.5}]}}, "r²SCAN+rVV10_structure_with_the_dopants_in_the_top_layer": {"cell_A": [[6.76, 0.0, 0.0], [3.255, 6.566, 0.0], [0.0, 0.0, 35.1]], "fractional_positions": {"H": "0.3256 0.3086 0.8005; 0.0557 0.6957 0.7901; 0.4318 0.9898 0.7739; 0.5372 0.4847 0.7634; 0.0098 0.5281 0.2221; 0.4778 0.1942 0.2050; 0.7286 0.0399 0.2031; 0.1684 0.1405 0.1995", "O": "0.2829 0.2397 0.7813; 0.1764 0.6466 0.7723; 0.4924 0.8545 0.7608; 0.5290 0.4199 0.7398; 0.8560 0.0152 0.7386; 0.8606 0.5025 0.7289; 0.1177 0.1406 0.7218; 0.4857 0.1429 0.7013; 0.0873 0.6729 0.6996; 0.4601 0.7656 0.6907; 0.7818 0.2559 0.6705; 0.1573 0.3508 0.6569; 0.7299 0.8595 0.6546; 0.1317 0.8949 0.6351; 0.4038 0.5109 0.6349; 0.8076 0.5398 0.6138; 0.3719 0.0549 0.6100; 0.7419 0.1620 0.6004; 0.0938 0.6146 0.5784; 0.4609 0.7196 0.5681; 0.0248 0.2385 0.5640; 0.7025 0.8868 0.5469; 0.4285 0.2662 0.5415; 0.1078 0.9137 0.5243; 0.6711 0.4314 0.5194; 0.0349 0.5440 0.5084; 0.3992 0.9780 0.4887; 0.7621 0.0906 0.4780; 0.3251 0.6106 0.4729; 0.0046 0.2582 0.4572; 0.7293 0.6365 0.4494; 0.4106 0.2840 0.4335; 0.9714 0.8042 0.4289; 0.3331 0.9194 0.4186; 0.7028 0.3467 0.3978; 0.0643 0.4613 0.3875; 0.6255 0.9812 0.3826; 0.3080 0.6278 0.3666; 0.0319 0.0063 0.3598; 0.7115 0.6551 0.3432; 0.2705 0.1770 0.3383; 0.6434 0.2787 0.3270; 0.0028 0.7174 0.3082; 0.3665 0.8374 0.2989; 0.9257 0.3584 0.2914; 0.6034 0.9970 0.2720; 0.3331 0.3808 0.2713; 0.0244 0.0153 0.2545; 0.5641 0.5549 0.2506; 0.9516 0.6614 0.2343; 0.2351 0.2056 0.2152; 0.6317 0.1837 0.2060", "Zr": "0.2181 0.8385 0.7309; 0.2168 0.3733 0.7284; 0.7161 0.8313 0.7144; 0.5147 0.2056 0.6447; 0.0519 0.6486 0.6360; 0.4864 0.7490 0.6323; 0.0108 0.2005 0.6246; 0.8229 0.5788 0.5533; 0.3493 0.0243 0.5460; 0.7828 0.1270 0.5425; 0.3087 0.5743 0.5339; 0.1234 0.9497 0.4634; 0.6506 0.3956 0.4553; 0.0852 0.4974 0.4510; 0.6090 0.9459 0.4438; 0.4278 0.3197 0.3721; 0.9512 0.7668 0.3658; 0.3854 0.8709 0.3611; 0.9120 0.3152 0.3527; 0.7200 0.6936 0.2822; 0.2455 0.1419 0.2738; 0.6905 0.2440 0.2688; 0.2131 0.6918 0.2660", "Ge": "0.8139 0.2724 0.7202"}}, "run_times": ["a crystal's r²SCAN+rVV10 relaxation in VASP, with steps from PET-MAD (12 atoms): 274 s on 16 vCPUs (AMD EPYC).", "a search of the faces with the learned potential PET-MAD, 4 runs (72 to 84 atoms): 107 to 544 s each on 16 vCPUs (AMD EPYC, Intel Xeon).", "a film's r²SCAN+rVV10 relaxation in VASP, with steps from PET-MAD, 16 runs (72 to 84 atoms): 894 to 4,567 s each on 16 vCPUs (AMD EPYC, Intel Xeon).", "a search of the dopants' sites with the learned potential PET-MAD, 10 runs (84 atoms): 132 to 692 s each on 32 vCPUs (AMD EPYC, Intel Xeon).", "a search of the dopants' sites with the learned potential PET-MAD, 3 runs (84 atoms): 93 to 151 s each on 8 vCPUs (AMD EPYC).", "a film's single points in VASP, in r²SCAN+rVV10, r²SCAN, PBEsol and the LDA, with Bader's charges by critic2, 4 runs (84 atoms): 2,090 to 2,626 s each on 16 vCPUs (AMD EPYC, Intel Xeon).", "a film's one-shot HSE06 single point in VASP, after one in r²SCAN+rVV10, 4 runs (84 atoms): 1,437 to 2,518 s each on 32 vCPUs (AMD EPYC).", "a crystal's single points in VASP, in r²SCAN+rVV10, r²SCAN, PBEsol and the LDA, with Bader's charges by critic2, 2 runs (6 to 12 atoms): 253 s each on 8 vCPUs (AMD EPYC).", "a crystal's one-shot HSE06 single point in VASP, after one in r²SCAN+rVV10, 3 runs (6 to 12 atoms): 197 to 276 s each on 8 vCPUs (AMD EPYC).", "a crystal's r²SCAN+rVV10 relaxation in VASP, with steps from PET-MAD (6 atoms): 334 s on 8 vCPUs (AMD EPYC).", "a crystal's single points in VASP, in r²SCAN+rVV10, r²SCAN, PBEsol and the LDA, with Bader's charges by critic2 (12 atoms): 179 s on 16 vCPUs (AMD EPYC)."]}